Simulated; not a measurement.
{"formula": "K2ThSe3", "space_group": "C2/m", "property": "band gap", "method": {"name": "HSE06, without phonons or spin–orbit coupling, but for the values that name the coupling", "program": "dft", "known_error": "In our tests on 150 semiconductors to which it gave 1 to 4 eV, HSE06 missed the measured gap by 0.3 eV on average, and was up to about 1 eV too narrow in ionic ones."}, "notes": ["The change that spin–orbit coupling makes to the gap is from HSE06 made self-consistent with it.", "In our tests on 16 gaps under 4 eV, HSE06 with the coupling was 0.2 eV narrower than measured on average, and it can be 1 eV narrower in an ionic crystal.", "Coordinates of k are in the reciprocal axes of the conventional cell."], "structure": {"cell": {"a": 7.654, "b": 13.24, "c": 7.952, "beta": 108.81}, "sites": [["K", "2a", 0, 0, 0], ["K", "2d", 0, 0.5, 0.5], ["K", "4g", 0, 0.3445, 0], ["Th", "4h", 0, 0.1679, 0.5], ["Se", "4i", 0.2073, 0, 0.714], ["Se", "8j", 0.2435, 0.183, 0.2824]], "relaxed_in": "r²SCAN+rVV10", "starting_structure": "a calculated one from the Alexandria database"}, "values": {"band_gap_eV": 3.48, "gap_type": "direct", "valence_top_at": "zone-boundary point k = (0, 1, 0)", "conduction_bottom_at": "zone-boundary point k = (0, 1, 0)", "least_direct_gap_eV": 3.48, "band_gap_with_spin_orbit_eV": 3.34, "gap_type_with_spin_orbit": "indirect", "least_direct_gap_with_spin_orbit_eV": 3.39}, "ground_state": {"method": "r²SCAN+rVV10", "program": "dft", "energy_above_hull_meV_per_atom": 0, "band_gap_eV": 3.01, "band_gap_with_spin_orbit_eV": 2.92, "magnetic_order": "none"}, "notes_on_the_results": {"notes": ["The valence bands are as high at a point near k = (0, 0.67, 0), to within 0.01 eV."]}, "run_times": {"this_property": ["HSE06 single point with band energies, 2 runs (12 atoms): 19 s (12 k-points, bands at 1 k-point) and 45 s (18 k-points, bands at 5 k-points) on 16 vCPUs (Intel Xeon).", "HSE06+SOC single point with band energies (12 atoms, 12 k-points, bands at 1 k-point): 64 s on 32 vCPUs (Intel Xeon).", "Together these used 51 vCPU-minutes."]}}